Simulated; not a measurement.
{"formula": "GeSb2Te4", "space_group": "R3m", "property": "phonon spectrum", "method": {"name": "harmonic phonons by finite displacements in r²SCAN+rVV10", "program": "The DFT code for the forces and phonopy 4.13 for the interpolation, with our own scripts for the force constants and sums", "known_error": "In our tests of r²SCAN on insulators without moments, the highest optical frequency at Γ, without any longitudinal shift, was typically 1.3% from the measured one (91 crystals) and the entropy at 298 K 1.2% (62), with nine in ten within about 6 and 4%, but one soft polar mode was 30% too low."}, "notes": ["The force constants are from frozen waves at 8 distinct wavevectors, on a superlattice that is at least 16 Å across.", "The sums over the modes are given whether or not the crystal survives to each temperature, and leave out anharmonicity and thermal expansion.", "An instability between the calculated wavevectors could be missed, as could a weak one to a uniform strain.", "The Debye temperature is that of a Debye spectrum with the same mean frequency, and can lie far from the usual one, which rests on the sound waves.", "The dispersion's lines are in the reciprocal axes of the conventional cell, and run from Γ up to the wave that doubles the primitive cell. A point with * is interpolated, which is least sure for the lowest branches, and can make a real mode imaginary. Without the LO–TO splitting, its longitudinal modes may be too low at ζ = 0, and any interpolated point is less sure.", "Wavevectors q are in the reciprocal axes of the conventional cell.", "The values leave out spin–orbit coupling.", "The remaining notes are on the crystal's structure and ground state.", "Without spin–orbit coupling, a narrow gap in r²SCAN+rVV10 of a compound of Sb, Te, Hg or Tl can be too wide as well as too narrow.", "With spin–orbit coupling a gap in r²SCAN+rVV10 is usually too narrow, so it needn't be nearer the real one than the gap without."], "caution": "Some of these results are doubtful; see the notes after them.", "structure": {"cell": {"a": 4.243, "c": 41.948}, "sites": [["Ge", "3a", 0, 0, 0], ["Sb", "3a", 0, 0, 0.1452], ["Sb", "3a", 0, 0, 0.5739], ["Te", "3a", 0, 0, 0.2821], ["Te", "3a", 0, 0, 0.4379], ["Te", "3a", 0, 0, 0.7], ["Te", "3a", 0, 0, 0.8603]], "relaxed_in": "r²SCAN+rVV10", "starting_structure": "a calculated one from the Materials Project"}, "values": {"has_imaginary_modes": false, "highest_frequency_cm-1": 183, "optical_frequencies_at_gamma_cm-1": [34, 34, 48, 48, 50, 68, 83, 83, 100, 100, 112, 112, 114, 141, 141, 157, 174, 183], "frequencies_at_zone_boundary_cm-1": {"q = (0, 0, 3/2)": [14, 14, 22, 33, 33, 40, 50, 50, 72, 88, 88, 100, 100, 111, 111, 117, 141, 141, 167, 175, 182], "q = (0, 1/2, 1)": [31, 49, 56, 57, 68, 68, 69, 79, 82, 87, 92, 100, 102, 105, 111, 112, 125, 130, 133, 156, 169], "q = (1/2, 0, 1/2)": [31, 49, 60, 61, 63, 65, 69, 78, 84, 86, 92, 100, 103, 105, 111, 112, 125, 129, 133, 155, 169]}, "dispersion_cm-1": {"(ζ, 0, 0)": {"ζ = 0": [0, 0, 0, 34, 34, 48, 48, 50, 68, 83, 83, 100, 100, 112, 112, 114, 141, 141, 157, 174, 183], "ζ = 3/8*": [41, 46, 54, 56, 58, 61, 69, 75, 80, 85, 93, 98, 100, 106, 111, 117, 126, 127, 141, 157, 170], "ζ = 3/4": [34, 35, 43, 47, 53, 55, 61, 69, 74, 85, 87, 99, 100, 108, 114, 125, 131, 139, 151, 155, 169], "ζ = 9/8*": [24, 24, 32, 37, 43, 46, 52, 60, 68, 90, 96, 99, 103, 109, 113, 118, 138, 140, 157, 167, 177], "ζ = 3/2": [31, 49, 56, 57, 68, 68, 69, 79, 82, 87, 92, 100, 102, 105, 111, 112, 125, 130, 133, 156, 169]}, "(ζ, ζ, 0)": {"ζ = 0": [0, 0, 0, 34, 34, 48, 48, 50, 68, 83, 83, 100, 100, 112, 112, 114, 141, 141, 157, 174, 183], "ζ = 1/6*": [35, 42, 46, 52, 55, 60, 65, 68, 75, 81, 93, 99, 105, 105, 113, 125, 128, 140, 145, 156, 162], "ζ = 1/4": [41, 48, 57, 65, 68, 70, 71, 75, 79, 81, 90, 100, 108, 109, 111, 115, 126, 132, 140, 147, 154], "ζ = 1/3*": [48, 50, 64, 68, 70, 70, 73, 76, 80, 81, 92, 92, 105, 110, 112, 113, 129, 134, 136, 142, 148], "ζ = 1/2": [31, 49, 56, 57, 68, 68, 69, 79, 82, 87, 92, 100, 102, 105, 111, 112, 125, 130, 133, 156, 169]}, "(0, 0, ζ)": {"ζ = 0": [0, 0, 0, 34, 34, 48, 48, 50, 68, 83, 83, 100, 100, 112, 112, 114, 141, 141, 157, 174, 183], "ζ = 3/8*": [6, 6, 7, 34, 34, 48, 48, 49, 69, 83, 83, 100, 100, 112, 112, 114, 141, 141, 158, 174, 183], "ζ = 3/4*": [10, 10, 14, 33, 33, 46, 49, 49, 70, 85, 85, 100, 100, 112, 112, 116, 141, 141, 162, 175, 183], "ζ = 9/8*": [13, 13, 20, 33, 33, 42, 49, 49, 72, 87, 87, 100, 100, 111, 111, 117, 141, 141, 165, 175, 182], "ζ = 3/2": [14, 14, 22, 33, 33, 40, 50, 50, 72, 88, 88, 100, 100, 111, 111, 117, 141, 141, 167, 175, 182]}}, "density_of_states": {"bin_width_cm-1": 10, "percent_of_modes": [0, 0, 1, 4, 7, 8, 12, 8, 6, 9, 10, 8, 6, 6, 4, 5, 3, 1, 0]}, "mean_frequency_cm-1": 93, "mean_frequency_by_element_cm-1": {"Ge": 115, "Sb": 89, "Te": 90}, "debye_temperature_of_the_mean_frequency_K": 179, "widest_gap_cm-1": 0, "zero_point_energy_meV_per_atom": 17.3, "vibrational_free_energy_meV_per_atom": {"50 K": 16, "100 K": 7, "200 K": -24, "298 K": -68, "600 K": -246, "1000 K": -543}, "vibrational_entropy_J_per_K_mol_atoms": {"50 K": 9.3, "100 K": 21.9, "200 K": 37.7, "298 K": 47.4, "600 K": 64.7, "1000 K": 77.4}, "isochoric_heat_capacity_J_per_K_mol_atoms": {"50 K": 14.4, "100 K": 21.2, "200 K": 23.9, "298 K": 24.5, "600 K": 24.8, "1000 K": 24.9}, "isochoric_specific_heat_at_298_K_J_per_g_K": 0.207, "mean_on_site_force_constant_N_per_m": {"Ge": 64, "Sb": 68, "Te": 69}, "rms_displacement_along_one_axis_at_298_K_Å": {"Ge": 0.125, "Sb": 0.128, "Te": 0.112}, "rms_displacement_along_one_axis_at_0_K_Å": {"Ge": 0.05, "Sb": 0.045, "Te": 0.042}, "rms_displacement_by_axis_at_298_K_Å": {"Ge": {"c": 0.129, "perpendicular to c": 0.123}, "Sb": {"c": 0.148, "perpendicular to c": 0.117}, "Te": {"c": 0.116, "perpendicular to c": 0.11}}}, "measured": ["Measured on GeSb2Te4 (trigonal layered septuple-layer structure with Ge/Sb site disorder, R-3m): Debye temperature 164 K (single crystal, calorimetric, low-temperature heat capacity fit).", "Measured on GeSb2Te4 (alloy, R-3m): highest zone-centre phonon 172.5 cm⁻¹ (film, Raman scattering at 633 nm).", "Measured on GeSb2Te4 (layered tetradymite-like, R-3m): standard entropy 308.25 J/(mol K), or 44.036 J/(K·mol of atoms) (298 K, silver-saturated, extrapolated from 455-505 K, EMF of galvanic cells).", "Measured on GeSb2Te4 (layered tetradymite-like, R-3m): standard entropy 44.036 J/(K·mol of atoms) (298 K, silver-saturated, extrapolated from 455-505 K, EMF of galvanic cells).", "Measured on GeSb2Te4 (layered tetradymite-like, R-3m): standard entropy 308.25 J/(mol K) (298 K, silver-saturated, extrapolated from 455-505 K, EMF of galvanic cells)."], "ground_state": {"method": "r²SCAN+rVV10", "program": "dft", "energy_above_hull_meV_per_atom": 15, "magnetic_order": "none"}, "notes_on_the_results": {"notes": ["No Born charges could be had, so the LO–TO splitting is left out near Γ, and the top of each band of modes may be too low. So may the highest frequency, and any gap between the bands may be too wide or not be real.", "The zone's boundary is listed only where a wave doubles the cell. The softest mode there has 52% of its kinetic energy on Te and 44% on Sb, and moves the atoms mostly perpendicular to c. Sb moves furthest.", "The spectrum has no gap wider than 6 cm⁻¹.", "The remaining notes are on the crystal's structure and ground state.", "Another structure of this formula, one from Alexandria in space group R-3m, lies 7 meV per atom below the crystal."]}, "run_times": {"this_property": ["r²SCAN+rVV10 single point (7 atoms, 512 k-points): 18 s on 4 vCPUs (AMD EPYC).", "r²SCAN+rVV10 single point, 99 runs: from 19 s (7 atoms, 512 k-points) to 2.4 min (28 atoms, 128 k-points) on 16 vCPUs (AMD EPYC), summing to 2.1 h.", "phonopy, phonon spectrum and thermal properties from given force constants (7 atoms): 1 s on 4 vCPUs (AMD EPYC).", "phonopy, phonon density of states from given force constants (7 atoms): 2 s on 4 vCPUs (Intel Xeon).", "phonopy, phonon dispersion from given force constants (7 atoms): 1 s on 4 vCPUs (AMD EPYC).", "Together these used 33 vCPU-hours."]}}